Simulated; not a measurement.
{"formula": "CeCu2Cl6", "space_group": "R3", "property": "one free layer's structure and bands, and the energy to peel it off the crystal", "method": {"name": "r²SCAN+rVV10, with HSE06 for the gap that is marked so", "program": "dft", "known_error": "In our tests its exfoliation energies lay within the wide scatter of measurements for three crystals and 35% under the one measurement for a fourth, the gaps of 11 monolayers were on average a fifth narrower than tunnelling spectra give on a substrate (which itself narrows them), and the ionisation energies of three dichalcogenides were within 0.15 eV of the usual values on a substrate, so that with the narrow gaps their affinities came out 0.4 to 0.6 eV too large, while wide-gap BN's ionisation energy was 1.5 eV too small. Those tests were all without HSE06."}, "notes": ["The layer's values leave out spin–orbit coupling.", "The shortest contact between the crystal's layers is Cl–Cl.", "The layer was relaxed with about 14 Å of vacuum between its images, keeping its symmetry, and wasn't tested for distortions or unstable vibrations. Its cell is converged to about 0.3% by its stress, with any steps made between relaxations in fixed cells.", "The space group and the ground state are the bulk crystal's, as are the sizes of the errors in the later notes, though their warnings about the method hold for the layer too.", "The remaining notes are on the crystal's structure and ground state.", "r²SCAN binds monovalent Cu in halides too weakly against divalent Cu and the metal, by 0.3 to 0.5 eV for each Cu atom in our tests against measurement. So it makes the real CuCl, CuBr and CuI unstable, and halides with less Cu too stable.", "r²SCAN+rVV10 puts Cu's and Ag's filled d levels too high, so such a compound's gap is typically 1 to 2 eV too narrow, and can close."], "caution": "Some of these results are doubtful; see the notes after them.", "values": {"exfoliation_energy_meV_per_Å2": 14.8, "exfoliation_energy_meV_per_atom": 59, "layer_band_gap_eV": 0.61, "layer_gap_is_direct": true, "layer_valence_top_at": "Γ", "layer_conduction_bottom_at": "Γ", "layer_band_gap_hse06_eV": 1.73, "layer_ionisation_energy_eV": 6.54, "layer_electron_affinity_eV": 5.93, "layer_magnetic_order": "none", "layer_thickness_between_outermost_nuclei_Å": 3.17, "layer_strain_when_freed_percent": 0.0, "layer_spacing_in_the_crystal_Å": 6.1, "shortest_contact_between_layers_Å": 3.65}, "structure": {"free_layer": {"layer_group_in_its_standard_setting": "p312", "cell": {"a": 6.46, "b": 6.46, "gamma": 120.0}, "columns": ["element", "x", "y", "height_Å"], "atoms": [["Ce", 0.3333, 0.6667, 0.0], ["Cu", 0.6667, 0.3333, -1.329], ["Cu", 0.6667, 0.3333, 1.329], ["Cl", 0.0052, 0.331, -1.585], ["Cl", 0.3258, 0.9948, -1.585], ["Cl", 0.669, 0.6742, -1.585], ["Cl", 0.0052, 0.6742, 1.585], ["Cl", 0.3258, 0.331, 1.585], ["Cl", 0.669, 0.9948, 1.585]], "relaxed_in": "r²SCAN+rVV10"}, "bulk_crystal": {"cell": {"a": 6.46, "c": 18.313}, "sites": [["Ce", "3a", 0, 0, 0], ["Cu", "3a", 0, 0, 0.2597], ["Cu", "3a", 0, 0, 0.4106], ["Cl", "9b", -0.0117, 0.3302, 0.9159], ["Cl", "9b", 0.0068, 0.6753, 0.7534]], "relaxed_in": "r²SCAN+rVV10", "starting_structure": "a calculated one from the Alexandria database"}}, "ground_state": {"method": "r²SCAN+rVV10", "program": "dft", "energy_above_hull_meV_per_atom": 84, "magnetic_order": "none"}, "notes_on_the_results": {"notes": ["Where the edges lie is less sure than the gap, since other valleys may come close.", "In HSE06, by the DFT code, at the same positions and without spin–orbit coupling, the layer's gap is 1.73 eV, direct or nearly so. The crystal's gap in HSE06 is 1.72 eV."]}, "run_times": {"this_property": ["r²SCAN+rVV10 single point, 6 runs (9 atoms): from 8 s to 54 s (both of those: 150 k-points) on 4 vCPUs, summing to 3.0 min.", "r²SCAN+rVV10 single point (9 atoms, 150 k-points): 10 s on 16 vCPUs (AMD EPYC).", "r²SCAN+rVV10 relaxation in a fixed cell (9 atoms, 25 k-points, cell with vacuum, 5 steps): 10 s on 16 vCPUs (AMD EPYC).", "r²SCAN+rVV10 single point with band energies (9 atoms, 25 k-points, bands at 47 k-points, cell with vacuum): 20 s on 16 vCPUs (Intel Xeon).", "r²SCAN+rVV10 single point with band energies (9 atoms, 25 k-points, bands at 20 k-points, cell with vacuum): 50 s on 4 vCPUs (Intel Xeon).", "HSE06 single point with band energies (9 atoms, 48 k-points, bands at 3 k-points): 3.4 min on 32 vCPUs (Intel Xeon).", "HSE06 single point with band energies (9 atoms, 81 k-points, bands at 2 k-points): 84 s on 16 vCPUs (AMD EPYC).", "Together these used 2.6 vCPU-hours."]}}